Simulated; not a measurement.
{"formula": "Mg5PtAu2", "space_group": "Pbam", "property": "Mössbauer parameters", "of": {"nucleus": "197Au"}, "method": {"name": "r²SCAN", "program": "dft", "known_error": "Those of linear gold(I) were 11 to 38% too small, and those of square-planar gold(III) up to 1.9 mm/s off, most of all where the measured one is near zero."}, "notes": ["Spin–orbit coupling is left out, which can move the gradients at and beside Pt and Au. In our tests it moved some heavy elements' by next to nothing, and Bi's in Bi₂Se₃ by over half.", "The line was fitted to shifts from −1.47 to +2.45 mm/s, so one outside that range may be further off."], "structure": {"cell": {"a": 5.753, "b": 11.109, "c": 4.481}, "sites": [["Mg", "2a", 0, 0, 0], ["Mg", "4g", 0.1248, 0.2692, 0], ["Mg", "4h", 0.1607, 0.6048, 0.5], ["Pt", "2c", 0, 0.5, 0], ["Au", "4h", 0.1335, 0.8589, 0.5]], "relaxed_in": "r²SCAN", "starting_structure": "a calculated one from the Alexandria database"}, "values": {"sites": {"Au": {"isomer_shift_mm_per_s": null, "quadrupole_splitting_mm_per_s": 0.84, "Vzz_1e21_V_per_m2": 7.49, "asymmetry": 0.61, "Vzz_axis": "at 26° to its shortest bond (to Mg)"}}}, "ground_state": {"method": "r²SCAN", "program": "dft", "energy_above_hull_meV_per_atom": 32, "magnetic_order": "none"}, "notes_on_the_results": {"notes": ["The parameters are for atoms at rest. Velocities are for the γ ray of 77.3 keV. The splitting has the sign of eQVzz, for the ground level's tabulated quadrupole moment Q of +547 mb (Stone, IAEA, INDC(NDS)-0833, 2021).", "At Au the isomer shift comes out as +5.24 mm/s.", "By Löwdin's projections in the DFT code, Au's d orbitals hold 9.83 electrons, and dxy + dx²−y² − (dxz + dyz)/2 − dz² is −0.01, with z along the axis of Vzz. These counts move charge from anions to cations, so they compare only between sites with like neighbours, and to about 0.03 electron. A positive imbalance makes Vzz more positive, but uneven p orbitals, which aren't counted, often outweigh it.", "The isomer shift is against a source in Pt, from the density at the nucleus by a straight line that is fitted to the measured shifts of 12 sites. It misses those by nearly a fifth of their range, so the shift isn't given as a value."]}, "run_times": {"this_property": ["r²SCAN single point with electric field gradients (16 atoms, 640 k-points): 90 s on 4 vCPUs (Intel Xeon).", "r²SCAN single point with electric field gradients on a coarser k-mesh as a check (16 atoms, 336 k-points): 62 s on 4 vCPUs (Intel Xeon).", "r²SCAN single point (16 atoms, 336 k-points): 23 s on 16 vCPUs (Intel Xeon).", "Together these used 16 vCPU-minutes."]}}